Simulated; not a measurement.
{"material": "amorphous Ga₈Te₇₁Se₂₁", "family": "selector and phase-change alloys", "design": {"base": "Te", "second": "Ga", "second_percent": 8, "third": "Se", "third_percent": 21, "fourth": null, "fourth_percent": 0}, "nominal_atomic_percent": {"Ga": 8.0, "Se": 21.0, "Te": 71.0}, "method": "One cell of this glass. A learned potential (a NEP) made a melt of about 100 atoms at 1400 K. The DFT code then cooled it on r²SCAN+rVV10's own forces, from 1200 to 300 K at 14 K/ps under 0.3 GPa, at Γ, with large-core PAW datasets, a cutoff of 300 eV, a smearing of 0.15 eV, steps of 10 fs and a loose convergence of the electrons. It then relaxed the atoms and the volume at 0 K, with its usual datasets. One cell's values scatter about the glass's. The load was chosen to bring six trial glasses near their measured densities when a learned potential cooled them. So fast a quench leaves more disorder than a real glass has, and the composition may really crystallise or unmix. The DFT code calculated the cells in r²SCAN+rVV10 at Γ, without spin. A cell counts as relaxed if no force is over 0.15 eV/Å. A learned potential proposes how the ions follow a strain or a field, and directions in which it slides are pinned. That can leave one cell's modulus a fifth too high. The moduli are Voigt's averages, an upper bound. Neighbours are counted within 0.4 Å of the sum of their covalent radii but not across four-membered rings, and their means are over the atoms. The mean bond length averages each kind of bond's median. The formation energy is from the elements' crystals, in the same build and at the same cutoff but on their own k-meshes, with no correction. The electrons' responses are plain r²SCAN's. ε∞ and the Born charges are by perturbation theory, on a shifted 2×2×2 mesh. The spectrum is the DFT code's, of independent electrons on a 2×2×2 mesh, with the empty bands raised by HSE06's shift. Tauc's line is fitted where α is 100,000 to 400,000 per cm. The index is at 1550 nm, from that spectrum alone. The index leaves out the defects' absorption, below the Tauc gap or under 0.25 eV in r²SCAN. From that cut up to the foot of the range of Tauc's fit, or to 0.2 eV above the cut if that is higher, ε₂ is capped by a curve of Tauc's form, (1 − cut/E)², which is scaled to meet the spectrum there, so that ε₂ falls to zero with no step. That shape is a choice. The cut, and the share of ε₂ that the cap keeps, are the whole glass's. A nearly gapless cell's index can be a fifth from the others'. In plain r²SCAN this cell's gap is 0.72 eV at Γ, but 0.58 eV on the spectrum's mesh, so a gap at Γ overstates its band gap.", "check_against_measurements": "None of these values has been checked against measurements.", "atoms_in_the_cell": {"Ga": 8, "Se": 21, "Te": 71}, "density_g_per_cm3": 5.278, "youngs_modulus_gpa": null, "mean_coordination": 2.3, "mean_bond_length_angstrom": 2.679, "formation_energy_ev_per_atom": -0.007, "static_dielectric_constant": 23.915, "refractive_index": 3.842, "tauc_gap_ev": 0.832, "bulk_modulus_gpa": null, "shear_modulus_gpa": null, "electronic_dielectric_constant": 13.533, "hse06_gap_between_levels_at_gamma_ev": 1.044, "failures": [], "structure_relaxed_by_dft": {"cubic_cell_side_angstrom": 15.251, "positions_angstrom": {"Ga": [[2.202, 9.107, 11.312], [7.24, 9.977, 2.931], [7.967, 12.544, 10.898], [6.761, 0.637, 10.973], [5.709, 1.315, 7.821], [14.828, 4.18, 7.614], [11.475, 5.773, 1.537], [2.944, 6.51, 13.751]], "Se": [[5.269, 2.157, 9.991], [9.988, 13.879, 10.47], [4.945, 14.826, 5.146], [7.586, 15.005, 7.407], [2.081, 9.096, 8.912], [1.916, 5.776, 0.565], [1.619, 12.76, 10.11], [1.154, 7.235, 12.32], [14.833, 4.522, 5.22], [11.385, 11.17, 0.222], [13.199, 4.107, 1.603], [1.361, 12.81, 5.754], [3.719, 0.285, 7.01], [8.849, 11.722, 3.509], [5.53, 10.995, 1.527], [12.64, 3.214, 8.333], [8.204, 8.171, 1.633], [6.583, 14.777, 0.115], [13.979, 0.241, 12.958], [5.92, 13.68, 10.922], [12.283, 7.989, 1.045]], "Te": [[13.853, 14.939, 7.253], [3.85, 5.302, 5.013], [7.547, 6.286, 3.223], [9.064, 14.762, 0.909], [13.873, 14.812, 10.068], [8.295, 10.652, 12.695], [9.158, 4.443, 8.037], [3.018, 14.924, 12.733], [0.671, 3.317, 10.893], [14.932, 6.322, 9.108], [11.913, 11.318, 7.225], [3.932, 4.425, 12.422], [10.924, 3.031, 13.773], [11.069, 5.451, 9.906], [11.206, 14.567, 6.662], [13.411, 4.118, 14.34], [6.617, 5.582, 11.781], [0.241, 14.044, 3.77], [12.044, 6.797, 5.82], [1.386, 2.467, 8.431], [6.531, 3.357, 6.279], [3.21, 12.456, 13.902], [9.84, 14.873, 13.362], [0.944, 0.837, 14.107], [0.149, 1.504, 4.625], [10.845, 10.14, 3.701], [9.466, 2.111, 1.944], [5.782, 4.1, 1.047], [5.792, 13.465, 2.17], [9.734, 8.314, 6.157], [8.542, 1.178, 4.44], [10.537, 7.49, 13.389], [7.876, 6.833, 7.826], [3.294, 11.351, 8.789], [7.813, 1.617, 13.142], [11.663, 14.415, 3.166], [0.893, 9.462, 14.95], [6.088, 8.907, 5.062], [4.752, 9.45, 11.892], [13.267, 2.263, 10.685], [5.082, 1.578, 3.477], [3.182, 11.902, 4.184], [9.593, 5.301, 14.795], [14.227, 11.85, 8.776], [1.042, 11.358, 12.38], [14.839, 11.088, 1.524], [15.05, 9.212, 3.535], [8.943, 0.678, 9.35], [14.098, 7.549, 14.445], [9.095, 7.175, 10.971], [5.096, 7.104, 10.122], [1.22, 2.499, 2.247], [4.027, 6.243, 1.833], [13.256, 14.945, 1.0], [7.896, 10.81, 8.842], [1.396, 6.456, 5.451], [12.536, 13.114, 14.199], [14.132, 8.093, 7.124], [2.53, 9.054, 4.103], [11.364, 10.564, 11.758], [4.095, 2.694, 14.658], [10.449, 9.746, 9.128], [13.824, 9.747, 10.58], [8.843, 11.374, 0.096], [4.836, 8.203, 14.367], [10.013, 5.079, 3.665], [10.721, 1.993, 5.94], [12.949, 12.104, 4.076], [5.508, 11.507, 5.758], [3.114, 0.537, 1.84], [4.527, 4.702, 7.675]]}}, "notes_on_the_results": {"why_null": "Values of youngs_modulus_gpa, bulk_modulus_gpa and shear_modulus_gpa that aren't known to be sound are left out."}, "run_times": ["melt and quench on a learned NEP in LAMMPS, and an anneal on PET-MAD-S 1.6, of which only 4 hot melts are used here, 6 runs (100 atoms): 960 to 1,255 s each on 4 vCPUs (AMD EPYC).", "r²SCAN+rVV10 dynamics in the DFT code, for one of a quench's four stages, 16 runs (100 atoms): 189 to 289 s each on one H100.", "r²SCAN+rVV10 relaxation, 4 runs (100 atoms): 617 to 1,636 s each on 8 vCPUs (Intel Xeon).", "r²SCAN optical spectrum and HSE06 levels in the DFT code, 4 runs (100 atoms): 149 to 556 s each on 16 vCPUs (AMD EPYC, Intel Xeon).", "r²SCAN+rVV10 elastic constants in the DFT code, with the ions' moves proposed by the learned potential PET-MAD-S 1.6, 4 runs (100 atoms): 248 to 352 s each on 16 vCPUs (AMD EPYC, Intel Xeon).", "r²SCAN response to a field in the DFT code, 3 runs (100 atoms): 25 to 37 s each on one H100.", "r²SCAN+rVV10 force constants in the DFT code, along moves proposed by the learned potential PET-MAD-S 1.6, 3 runs (100 atoms): 119 to 295 s each on 16 vCPUs (AMD EPYC, Intel Xeon)."]}